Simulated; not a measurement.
{"formula": "Mn4Se2S3", "space_group": "C2/m", "property": "magnetic ground state among collinear orders", "method": {"name": "r²SCAN", "program": "dft", "known_error": "On metals of V to Ni other than oxides and halides in our tests, it told rightly whether a magnet has a net moment or is an antiferromagnet in 82 of 96, made strong magnets' net moments 14% too large on average, and gave moments to 13 of 22 that have no magnetic order. Its competing phases and elements may have used any of our builds. Put on one zero, their energies agreed within 0.13 meV per atom in nine of ten, but about one magnetic run in fifty ended in another state."}, "notes": ["The moments are spins alone, and a site's is that within a sphere whose radius is about 0.4 of its atom's shortest bond.", "A label such as Mn1 counts that element's sites, in the structure's order.", "Plain r²SCAN's moments in the antiferromagnetic metals that we tested were about right where the measured ones are large, but 1 to 2 μB too high where those are about 2 μB or less. Plain r²SCAN also gives moments, small or large, to many metals that have no magnetic order.", "Without a U, r²SCAN can turn an insulating sulfide or selenide with moments into a metal, as r²SCAN did GaV₄S₈ in our tests, though most such metals had no gap in HSE06 either.", "r²SCAN's large moments on Mn made several metals' volumes over 5% too large in our tests."], "caution": "Some of these results are doubtful; see the notes after them.", "values": {"magnetic_order": "antiferromagnetic", "kind_of_order_is_decided_in_this_method": true, "net_moment_μB_per_formula_unit": 0.0, "site_moments_μB": {"Mn1": [3.99, -3.99], "Mn2": [4.17, -4.17], "S1": [0.04, -0.04]}, "list_of_orders": [{"order": "the ground state's order (spins opposed in all of the Mn1–Mn2 pairs at 3.57 Å, all of the Mn1–Mn1 pairs at 3.61 Å, all of the Mn2–Mn2 pairs at 3.61 Å, half at 3.63 Å, all at 3.71 Å, none of the Mn1–Mn2 pairs at 5.08 Å, none of the Mn2–Mn2 pairs at 5.18 Å and none of the Mn1–Mn2 pairs at 5.25 Å)", "energy_meV_per_magnetic_atom": -6.1}, {"order": "parallel spins", "energy_meV_per_magnetic_atom": 0}, {"order": "spins opposed in all of the Mn1–Mn2 pairs at 3.57 Å, all of the Mn1–Mn1 pairs at 3.61 Å, all of the Mn2–Mn2 pairs at 3.61 Å, half at 3.63 Å, none at 3.71 Å, none of the Mn1–Mn2 pairs at 5.08 Å, all of the Mn2–Mn2 pairs at 5.18 Å and none of the Mn1–Mn2 pairs at 5.25 Å", "energy_meV_per_magnetic_atom": 7.1}, {"order": "spins opposed in all of the Mn1–Mn2 pairs at 3.57 Å, none of the Mn1–Mn1 pairs at 3.61 Å, none of the Mn2–Mn2 pairs at 3.61 Å, all at 3.63 Å, all at 3.71 Å, all of the Mn1–Mn2 pairs at 5.08 Å, all of the Mn2–Mn2 pairs at 5.18 Å and all of the Mn1–Mn2 pairs at 5.25 Å", "energy_meV_per_magnetic_atom": 93}]}, "structure": {"cell": {"a": 12.07, "b": 3.57, "c": 8.985, "beta": 118.25}, "sites": [["Mn", "4i", 0.2015, 0, 0.2972], ["Mn", "4i", 0.3977, 0, 0.1013], ["Se", "4i", 0.399, 0, 0.6062], ["S", "2a", 0, 0, 0], ["S", "4i", 0.2108, 0, 0.8133]], "relaxed_in": "r²SCAN", "starting_structure": "a calculated one from the Alexandria database"}, "ground_state": {"method": "r²SCAN", "program": "dft", "energy_above_hull_meV_per_atom": 58}, "notes_on_the_results": {"notes": ["By their coarse meshes of k-points, the list's energies can be several meV off.", "Spins are opposed in all of the Mn1–Mn2 pairs at 3.56 Å and in all of the Mn1–Mn1 pairs at 3.57 Å. The pairs that Se or S bridges at over 140° are Mn–S–Mn at 5.04 to 5.25 Å (174 to 180°), all parallel; and Mn–Se–Mn at 5.28 Å (176°), all parallel.", "This is the lowest state found from 25 collinear starts. The list's distances and energies, per Mn, are from rougher runs with fewer k-points, on the structure relaxed from parallel spins. With the two compared states relaxed and with the full k-points, this state lies 10.0 meV per Mn below parallel spins. The list leaves out further states, from +7.9 up.", "In its magnetic order, a distortion strains the crystal by up to 0.6% and shifts atoms by up to 0.02 Å, which is averaged out in the structure that is given. Before that averaging, Mn2 has 5 S at 2.50 to 2.59 Å."]}}